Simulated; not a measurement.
{"material": "amorphous Si₉₅Ba₅ oxide", "nominal_atomic_percent": {"Ba": 1.69, "O": 66.1, "Si": 32.2}, "how_its_cells_were_made": "The learned potential PET-MAD-S 1.6 cooled 6 melts of about 100 atoms (starting temperature 4300 to 4500 K) at 96 to 99 K/ps, with its pressure corrected to DFT's, to 45% of their starting temperature, and then to 300 K in a few ps. VASP, in r²SCAN+rVV10 without spin, then relaxed each glass's atoms and volume at 0 K. Springs kept the hot anions from pairing. So fast a quench leaves more disorder than a real glass has, and the composition may really crystallise or unmix.", "cell": "Number 5 of 6. One cell's values scatter about the glass's.", "atoms_in_the_cell": {"Ba": 2, "O": 66, "Si": 32}, "structure": {"method": "A learned potential's quench, last relaxed in r²SCAN+rVV10 by our DFT code.", "cubic_cell_side_angstrom": 11.396, "positions_angstrom": {"Ba": [[5.83, 3.1, 9.05], [7.84, 3.76, 5.49]], "O": [[0.17, 3.56, 5.43], [6.0, 4.72, 7.12], [6.22, 5.66, 1.62], [9.9, 6.31, 5.56], [1.67, 7.98, 3.78], [0.42, 5.51, 7.22], [7.3, 6.87, 7.66], [11.23, 3.03, 0.58], [2.63, 2.24, 5.83], [0.94, 2.83, 7.76], [9.91, 3.81, 7.47], [5.72, 6.82, 5.66], [2.37, 8.09, 8.31], [10.1, 10.25, 5.52], [11.17, 9.69, 3.18], [10.85, 4.38, 9.86], [7.72, 0.16, 9.33], [4.12, 8.97, 10.05], [6.1, 7.75, 3.2], [3.38, 1.2, 2.61], [1.38, 1.01, 1.15], [9.16, 8.18, 4.15], [10.58, 7.01, 2.61], [4.69, 3.57, 2.32], [1.5, 5.35, 3.99], [9.06, 2.36, 9.45], [6.78, 3.23, 0.78], [4.48, 0.2, 9.49], [5.85, 1.21, 2.14], [3.65, 4.15, 8.86], [4.98, 2.24, 4.49], [4.36, 10.18, 7.26], [10.55, 1.17, 2.4], [8.84, 10.79, 3.33], [3.55, 10.98, 0.42], [10.26, 4.85, 3.64], [0.2, 8.04, 6.75], [3.76, 0.02, 5.06], [4.74, 1.36, 7.08], [4.79, 7.06, 8.18], [9.81, 6.86, 8.22], [8.11, 6.02, 3.4], [2.22, 10.23, 2.5], [7.83, 7.72, 1.3], [8.32, 4.93, 9.24], [0.24, 5.68, 0.64], [1.0, 8.22, 1.28], [7.52, 2.02, 7.36], [0.85, 3.06, 2.96], [4.5, 8.96, 4.82], [7.97, 7.4, 10.11], [1.98, 4.2, 10.91], [2.41, 0.59, 7.89], [6.06, 10.42, 11.11], [3.87, 6.55, 3.8], [8.56, 9.77, 11.14], [0.46, 0.75, 6.14], [8.16, 2.01, 2.82], [10.15, 7.73, 0.07], [3.23, 6.47, 10.23], [2.2, 9.5, 6.05], [9.69, 0.52, 7.55], [7.86, 0.81, 0.46], [4.62, 4.48, 11.25], [2.47, 6.89, 5.96], [9.56, 1.35, 4.94]], "Si": [[1.15, 9.03, 2.68], [10.29, 0.36, 6.06], [3.66, 7.64, 9.19], [8.48, 1.25, 8.35], [10.72, 6.7, 6.9], [8.35, 6.53, 8.81], [0.08, 3.96, 6.97], [9.29, 0.95, 3.36], [4.05, 1.51, 5.6], [1.58, 1.61, 6.91], [3.71, 9.97, 5.76], [9.8, 9.63, 4.04], [5.85, 6.29, 7.19], [2.35, 6.65, 4.36], [4.69, 2.05, 2.88], [9.55, 3.85, 9.08], [5.05, 7.51, 4.39], [7.1, 6.79, 2.38], [3.98, 0.2, 7.97], [5.55, 4.29, 1.14], [7.55, 10.98, 10.83], [7.2, 1.83, 1.51], [1.81, 8.12, 6.8], [0.33, 2.08, 1.78], [3.32, 4.83, 10.23], [8.62, 8.17, 11.37], [4.51, 10.42, 10.64], [0.31, 4.24, 3.95], [11.19, 7.13, 1.14], [0.4, 4.32, 11.18], [2.64, 0.13, 1.64], [9.64, 6.52, 3.87]]}}, "density": {"method": "The volume that VASP's r²SCAN+rVV10 gave after the learned potential's quench.", "known_error": "It was 4% from the measured density (root mean square) in 45 oxide glasses and dense films.", "g_per_cm3": 2.5}, "thermal_conductivity": {"method": "Calculated by the harmonic theory of Allen and Feldman, in r²SCAN+rVV10 without spin, by our plane-wave PAW DFT code. That relaxed the cell's atoms again at its volume, to 0.003 eV/Å, and found its force constants by perturbation theory, at 500 eV and Γ. They were interpolated to 4×4×4 wavevectors, with the long-ranged forces of the Born charges. A mode's diffusivity sums its couplings to the others by the heat flux, and we gave that sum's delta function a Gaussian's standard deviation of 1.5 meV, which is four spacings of the lower half of the modes. The modes have Bose–Einstein statistics, and the structure is frozen at every temperature. Anharmonicity, the long free paths of sound waves, any electrons' heat and a film's interfaces are left out.", "known_error": "It usually reads low, and it failed its check on films. For about 55 bulk oxide glasses at room temperature, it gave a median 0.8 of the measured value, and 0.65 to 1.1 for eight in ten. About a quarter of those were measured as diffusivities, which we multiplied by our own heat capacities. For 19 oxide and nitride films the median was 0.8 too, but that range was 0.5 to 1.6, and it predicted the changes between one laboratory's films no better than assuming none. In–Zn and In–Ga–Zn oxides read 0.45 to 0.75, and no oxide of Hf or Zr could be checked. Other temperatures are nearly unchecked, and the cold values can be much lower still, as Si₃N₄'s was at 100 K.", "at_300_k_w_per_m_k": 0.947, "along_x_y_and_z_at_300_k_w_per_m_k": [0.906, 0.977, 0.956], "by_temperature_w_per_m_k": {"100 K": 0.474, "150 K": 0.658, "200 K": 0.786, "250 K": 0.878, "300 K": 0.947, "400 K": 1.04, "500 K": 1.1, "600 K": 1.14}}, "dielectric_response": {"method": "Perturbation theory in r²SCAN+rVV10 by our DFT code, on a shifted 2×2×2 mesh, with the ions' part from the harmonic modes at Γ. One soft mode can dominate that part in a cell.", "known_error": "These weren't themselves checked against measurements. In 356 oxide cells both constants were a median 2% above those of a method in VASP, whose static constant erred by about 25% against measured oxides. That one was 1.6 to 1.8 times too high for five of nine films with much La or Zr, and only 0.4 to 0.6 of the four highest measured constants, those of Nb₂O₅, SrTa₂O₆, LaLuO₃ and a bismuth borate.", "electronic_dielectric_constant": 2.24, "static_dielectric_constant": 4.48, "mean_born_charges_e": {"Ba": 2.51, "O": -1.64, "Si": 3.23}}, "run_times": ["r²SCAN+rVV10 relaxation, perturbation theory with a field and Allen–Feldman sums in our DFT code (100 atoms): 340 s on 16 vCPUs (AMD EPYC)."]}